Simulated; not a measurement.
{"formula": "CaNi", "space_group": "P6_3/mmc", "property": "plasma frequency and Fermi velocity", "method": {"name": "r²SCAN+rVV10", "program": "The DFT code and BoltzTraP2 26.3.1", "known_error": "In our tests on 28 metals, its plasma frequencies missed the measured ones by 13% in the median and were mostly too high, most of all in the magnets Fe and FeSn, at 1.7 and 2.6 times the measured."}, "notes": ["BoltzTraP2 interpolated the bands from 10976 irreducible k-points. The sums over the Fermi surface are at 300 K, without spin–orbit coupling. The plasma frequency is Drude's, unscreened. All electrons are taken to have one mean free path λ, which isn't calculated. Correlations that make electrons heavier are left out.", "These are the figures of the magnetic order that is given, and can change much with that order."], "caution": "The crystal's structure or ground state is in some doubt; see the notes after the results.", "values": {"plasma_frequency_eV": 3.67, "rms_fermi_velocity_1e5_m_per_s": 4.14, "resistivity_times_mean_free_path_1e-16_ohm_m2": 19.3, "lowest_plasma_frequency_eV": 3.61, "highest_plasma_frequency_eV": 3.7, "resistivity_times_mean_free_path_along_best_axis_1e-16_ohm_m2": 16.8, "resistivity_times_mean_free_path_along_worst_axis_1e-16_ohm_m2": 27.7, "spin_polarisation_of_current_percent": -15}, "structure": {"cell": {"a": 3.918, "c": 14.636}, "sites": [["Ca", "4f", "1/3", "2/3", 0.6209], ["Ni", "2b", 0, 0, 0.25], ["Ni", "2c", "1/3", "2/3", 0.25]], "relaxed_in": "r²SCAN+rVV10", "starting_structure": "a calculated one from the Alexandria database"}, "ground_state": {"method": "r²SCAN+rVV10", "program": "dft", "energy_above_hull_meV_per_atom": 7, "magnetic_order": "ferromagnetic", "kind_of_order_is_decided_in_this_method": false}, "notes_on_the_results": {"notes": ["The plasma frequency is 3.70 eV in the ab plane and 3.61 along c, with a root mean square of 3.67.", "The resistivity times λ is 16.8 × 10⁻¹⁶ Ω m² in the ab plane and 27.7 along c, with a harmonic mean of 19.3.", "The mean plasma frequency is 2.39 eV for the majority spin and 2.79 eV for the minority spin, which add in squares. In these sums the two spins have 0.50 and 0.23 states per eV and atom, with root-mean-square velocities of 3.26 and 5.59 × 10⁵ m/s. With one relaxation time, the current's spin polarisation is 15%, in favour of the minority spin.", "The remaining notes are on the crystal's structure and ground state.", "The magnetic order is undecided, since the lowest states are too close to rank with confidence. DFT often gives a metal weak moments that the real one lacks, so this one's may not be real."]}, "run_times": {"this_property": ["r²SCAN+rVV10 single point with band energies, 33 runs (8 atoms, 676 k-points, spin-polarised): from 19 s (bands at 224 k-points) to 53 s (bands at 732 k-points) on 16 vCPUs (AMD EPYC), summing to 18 min.", "BoltzTraP2, band interpolation and Boltzmann transport, 5 runs (8 atoms, 12 bands): from 7 s (57 irreducible k-points) to 19 s (1,400 irreducible k-points) on 4 vCPUs (AMD EPYC), summing to 52 s.", "BoltzTraP2, band interpolation and Boltzmann transport, 2 runs (8 atoms, 12 bands): 1.7 min (3,970 irreducible k-points) and 15 min (10,976 irreducible k-points) on 32 vCPUs (AMD EPYC).", "Together these used 14 vCPU-hours."]}}